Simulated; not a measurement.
{"formula": "Sr8Fe2Ru2O13", "space_group": "C2/m", "property": "Mössbauer parameters", "of": {"nucleus": "99Ru"}, "method": {"name": "r²SCAN", "program": "dft", "known_error": "In our tests its isomer shifts missed 11 measured ones by 0.06 mm/s on average, of a range of 1.9."}, "notes": ["The parameters are for atoms at rest. Velocities are for the γ ray of 89.4 keV. They are calculated without the U, on the structure and in the magnetic order that r²SCAN+U gave. The coupling is eQVzz, for the excited level's tabulated quadrupole moment Q of +231 mb (Stone, IAEA, INDC(NDS)-0833, 2021).", "The hyperfine field rests on the calculated magnetic order, leaves out its orbital and dipolar parts, which can be as large, and isn't given as a value. In our tests on two oxides, with parallel spins, it was 0.9 and 2.9 times the measured one.", "The isomer shift is against Ru metal, from the density at the nucleus by a straight line that is fitted to the measured shifts of 11 sites. Four of those are complex ions, which we calculated in salts of our own choice. We haven't compared this nucleus's calculated couplings with measured ones.", "The gradients are those of the magnetic state, whose order, uneven filling of the orbitals or slight distortion can give a site a gradient or an asymmetry that the structure's symmetry forbids.", "The gradient at Ru depends on how its open d shell is filled, which spin–orbit coupling, left out here, can change. In our tests on four salts of Fe with nearly degenerate d orbitals, the splittings were mostly 1.6 to 3 times too large.", "The remaining notes are on the crystal's structure and ground state.", "r²SCAN+U can choose the wrong magnetic order, or give one to a crystal that really has none."], "caution": "The crystal's structure or ground state is in some doubt; see the notes after the results.", "structure": {"cell": {"a": 11.691, "b": 12.908, "c": 5.385, "beta": 114.85}, "sites": [["Sr", "8j", 0.1229, 0.347, 0.8687], ["Sr", "8j", 0.1262, 0.1456, 0.3725], ["Fe", "4i", 0.1243, 0, 0.8734], ["Ru", "4i", 0.3766, 0, 0.6308], ["O", "2a", 0, 0, 0], ["O", "2b", 0, 0.5, 0], ["O", "2c", 0, 0, 0.5], ["O", "4i", 0.2669, 0, 0.2491], ["O", "8j", 0.1235, 0.337, 0.3702], ["O", "8j", 0.1369, 0.1556, 0.8636]], "relaxed_in": "r²SCAN+U (U = 2.5 eV on Fe)", "starting_structure": "a calculated one from the Alexandria database"}, "values": {"sites": {"Ru": {"isomer_shift_mm_per_s": -0.24, "quadrupole_coupling_mm_per_s": 0.69, "Vzz_1e21_V_per_m2": 8.91, "asymmetry": 0.61, "Vzz_axis": "towards a neighbouring O", "contact_hyperfine_field_T": null}}}, "ground_state": {"method": "r²SCAN+U", "program": "dft", "energy_above_hull_meV_per_atom": 73, "magnetic_order": "antiferromagnetic"}, "notes_on_the_results": {"notes": ["At Ru the calculation gives a contact hyperfine field of size 43.1 T.", "By Löwdin's projections, Ru's d orbitals hold 6.70 electrons, and dxy + dx²−y² − (dxz + dyz)/2 − dz² is +1.06, with z along the axis of Vzz. These counts move charge from anions to cations, so they compare only between sites with like neighbours, and to about 0.03 electron. A positive imbalance makes Vzz more positive, but uneven p orbitals, which aren't counted, often outweigh it.", "The remaining notes are on the crystal's structure and ground state.", "Against the structure on which the magnetic orders were first compared, the lowest one's relaxation strains the crystal by up to 2.1% and shifts atoms by up to 0.06 Å.", "The crystal has moments on Ru, which has no U, and in our tests on such compounds the gap in r²SCAN+U was typically a third of HSE06's.", "The ground state leaves out spin–orbit coupling, which is strong on Ru, and can change or remove the moments, and with them the order and any gap."]}, "run_times": {"this_property": ["r²SCAN single point, 2 runs (25 atoms, spin-polarised): 15 s (36 k-points) and 30 s (105 k-points) on 16 vCPUs (AMD EPYC).", "r²SCAN single point with electric field gradients (25 atoms, 105 k-points, spin-polarised): 68 s on 16 vCPUs (AMD EPYC).", "r²SCAN single point (25 atoms, 105 k-points, spin-polarised): 82 s on 16 vCPUs (AMD EPYC).", "Together these used 52 vCPU-minutes."]}}